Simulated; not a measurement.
{"step": "HCOOH* + Cl* → HCOO* + HCl*", "covered_by": "Cl*, 6 in the cell, or 5.9 a nm²", "face": "Ru(0001)", "about": "Part of a network of reactions for the thermal atomic layer deposition of Ru on itself. The slab was cut from the crystal at rev-vdW-DF2's lattice (a = 2.711, c = 4.276 Å), and is 6.4 Å thick, with its lowest 50% of atoms held. In rev-vdW-DF2's tests of this slab with Cl, CO and an adatom, a finer k-mesh than the energies' moved an energy of adsorption by up to 0.01 eV (0.5%), a wider cell (where the site was the same) by 0.01 eV (0.6%), and more held layers by 0.07 eV (3.3%), where the percentages are of those energies' mean size.", "method": "Plane-wave PAW DFT in our DFT code. rev-vdW-DF2 made the structures and vibrations, from starts that learned potentials proposed, and r²SCAN+rVV10, optB88-vdW and RPBE are single points on those structures. optB88-vdW is close kin to rev-vdW-DF2, so their agreement shows little. RPBE has no dispersion, so it binds large fragments too weakly, to the slab and to each other. A star marks what is adsorbed. Energies are electronic, with no zero-point energy unless they say so. PET-MAD ran with D3 dispersion. The slab is Ru64, with its lowest 32 atoms held, in a cell of 1.02 nm² by 25 Å, with a dipole correction. Its k-mesh is 2×2 shifted for structures and 3×3 shifted for energies, which are extrapolated from a Gaussian smearing of 0.2 eV. Each energy had a search for lower electronic states. rev-vdW-DF2's also tested for a magnet, and the other methods have spin only where it found one. In a bond or a structure the slab's atoms are marked (s) and the layer's (l), and z is from the slab's highest atom under the layer alone. Atoms count as bonded within 1.22 times the sum of their covalent radii plus 0.1 Å, and hollows of different stacking aren't told apart. Wavenumbers are with the slab held still, so by the reduced mass the stretch of a bond to one of its atoms is too low, by up to about half where that atom is much the lighter. The layer is held still too, so the stretch of a heavy atom's bond to one of its light atoms can be several times too low. The layer's copies are spectators, and whatever the equation names is added to them. Every structure has that same count, which stay whole on the slab but are arranged anew, and its energy is taken against the layer alone, as its own search arranged it, which needn't be the lowest way. What is added can squeeze the spectators into the rest of a small cell, which can cost more than on a wide face at this coverage. Only a metal atom that is added, bare or in a complex, may bond to spectators, and not if one of its ligands is their like. Any other bond to one counts as another species, and so as another step. Whether such a layer would form, or last at a process's temperature, isn't tested here. Each reactant and product is at its lowest found, in a cell of its own with the whole layer.", "the_layer_alone_in_rev-vdW-DF2": {"copies_by_their_bonds": {"Cl to 3 Ru": 4, "Cl to 2 Ru": 2}}, "search": "The learned potential PET-MAD began 18 scans and 40 guesses with the bonds half made, tried tops in 80 further arrangements of the spectators, and refined the lowest. DFT tried 3 of its lowest paths, and a lower one may exist. Moves between sites, of the spectators too, are taken to be faster than the step.", "known_errors": ["Against 15 barriers of small molecules on Ru, Rh, Ir and NiAl, derived from measurements (three are those of functionals that match molecular beams, one of them RPBE), the mean absolute error was 0.41 eV (46% of the mean size) in rev-vdW-DF2, 0.50 (55%) in r²SCAN+rVV10, 0.35 (39%) in optB88-vdW and 0.16 (18%) in RPBE. On average rev-vdW-DF2 put the 7 from the gas 0.56 eV (77%) too low, the 5 splittings on the surface 0.29 eV (31%) too low and the 3 recombinations 0.28 eV (22%) too high. In rev-vdW-DF2, 29 differences between them of over 0.2 eV (0.87 on average) were 58% off, and 86% had the right sign. So rev-vdW-DF2 missed our pass mark (0.2 eV and 25%, with differences under 50% off and 85% right in sign). RPBE met it. Trends between faces are barely tested. No measured case had a halogen, a precursor or a large ligand, or was on Mo or a silicide.", "That check is of clean faces. Among spectators only two values were checked, water's binding among O on Ru and CO's barrier to burning among O on Rh (with 0.44 of a layer, against the measured 0.5), and the mean absolute error was 0.18 eV (20% of the mean size) in rev-vdW-DF2, 0.33 (37%) in r²SCAN+rVV10, 0.18 (21%) in optB88-vdW and 0.27 (30%) in RPBE. These are too few for a pass.", "A lower arrangement may exist. A fragment that is no step's reactant has seldom had such a start.", "Of 161 random states and tops on covered faces, a search twice as long from another seed found one lower by over 0.1 eV for 29 (18%), by 1.12 eV at most, and only a higher one for 25. It found one for 1 of the 2 that had none.", "In 14 random cases with no spin in the narrower cells, VASP's r²SCAN+rVV10 gave the saddles' heights over their two ends within 0.008 eV of this program's on average (1.0% of their mean size), and 0.04 eV at worst."], "outcome": "The top is a saddle that was converged on DFT's forces, with a negative curvature along its mode. DFT relaxations from its two sides gave the structures before and after it. Those could stop at 0.05 eV/Å, so either may be a shelf and no true minimum. The saddle's mode hardly changes the reacting O–H or H–Cl distance, so it's mainly another motion, such as a turn, a slide or an approach to the slab.", "top_above_the_reactants_eV": {"covered": {"rev-vdW-DF2": 0.88, "r²SCAN+rVV10": 0.89, "optB88-vdW": 0.87, "RPBE": 1.01, "range": "0.14 eV, 15% of their mean size (0.02 eV without RPBE)"}, "clean": {"rev-vdW-DF2": 0.95, "r²SCAN+rVV10": 0.93, "optB88-vdW": 0.89, "RPBE": 1.08}}, "top_above_the_products_eV": {"covered": {"rev-vdW-DF2": 0.57, "r²SCAN+rVV10": 0.61, "optB88-vdW": 0.59, "RPBE": 0.58, "range": "0.04 eV, 7% of their mean size (0.04 eV without RPBE)"}}, "reaction_energy_eV": {"covered": {"rev-vdW-DF2": 0.31, "r²SCAN+rVV10": 0.28, "optB88-vdW": 0.28, "RPBE": 0.43, "range": "0.15 eV, 46% of their mean size (0.03 eV without RPBE)", "signs": "agree"}}, "rise_of_the_top_from_the_clean_face_eV": {"rev-vdW-DF2": 0.57, "r²SCAN+rVV10": 0.7, "optB88-vdW": 0.44, "RPBE": 0.69, "range": "0.26 eV, 43% of their mean size (0.26 eV without RPBE)", "signs": "agree"}, "rates": {"about": "By transition-state theory, at kT/h over the highest in free energy of the top and the two sides, with no tunnelling, diffusion or count of equivalent paths. Where two fragments meet, a constant is per site, and is to be multiplied by both coverages. The adsorbate's atoms vibrate harmonically on a rigid slab, with imaginary modes and those under 50 cm⁻¹ raised to that, which understates the entropy of what is loosely bound. They leave out the layer's own vibrations and the entropy of its arrangements.", "°C": [200, 300, 400], "forward": {"rev-vdW-DF2_zero_point_change_to_the_top_eV": -0.08, "rev-vdW-DF2_prefactor_over_the_top_at_300_°C_per_s": "9.1e+11", "log10_rate_constant_per_s": {"rev-vdW-DF2": [3.4, 4.9, 6.0], "r²SCAN+rVV10": [3.3, 4.9, 5.9], "optB88-vdW": [3.5, 5.0, 6.0], "RPBE": [2.0, 3.8, 5.0], "range": [1.5, 1.2, 1.0], "range_without_RPBE": [0.2, 0.1, 0.1]}}, "backward": {"rev-vdW-DF2_zero_point_change_to_the_top_eV": 0.01, "rev-vdW-DF2_prefactor_over_the_top_at_300_°C_per_s": "2.2e+12", "log10_rate_constant_per_s": {"rev-vdW-DF2": [6.1, 7.2, 8.0], "r²SCAN+rVV10": [5.8, 6.9, 7.7], "optB88-vdW": [6.0, 7.1, 7.9], "RPBE": [6.1, 7.2, 7.9], "range": [0.3, 0.3, 0.3], "range_without_RPBE": [0.3, 0.3, 0.3]}}}, "in_rev-vdW-DF2": {"apart": {"HCOOH*": "O to 1 Ru", "Cl*": "Cl to 2 Ru", "HCl*": "Cl to 1 Ru", "HCOO*": "O to 1 Ru (×2)"}, "along_the_path": {"before": {"eV_against_the_top_on_the_structures_mesh": -0.37, "parting_O4–H5_Å": 1.07, "forming_H5–Cl6_Å": 1.81, "bonded": "O to 1 Ru (×2); Cl to 1 Ru"}, "top": {"eV_against_the_top_on_the_structures_mesh": 0.0, "parting_O4–H5_Å": 1.67, "forming_H5–Cl6_Å": 1.33, "bonded": "O to 1 Ru (×2)"}, "after": {"eV_against_the_top_on_the_structures_mesh": -0.24, "parting_O4–H5_Å": 1.89, "forming_H5–Cl6_Å": 1.31, "bonded": "O to 1 Ru (×2)"}}, "at_the_top": {"bonds_to_the_slab_Å": {"O1–Ru(s)": [2.11], "O4–Ru(s)": [2.13]}, "own_bonds_Å": {"O1–C2": 1.26, "C2–H3": 1.1, "C2–O4": 1.28, "H5–Cl6": 1.33}, "bader_charge_e": -0.58, "bader_charges_e": {"O1": -1.11, "C2": 1.57, "H3": 0.09, "O4": -1.13, "H5": 0.38, "Cl6": -0.38}, "work_function_eV": {"the_layer_alone": 5.26, "with_it": 5.18}, "wavenumbers_cm-1": "24i 91 105 115 158 184 306 314 350 558 672 767 959 1295 1331 1505 2284 2971", "to_the_nearest_spectators_Å": ["O1–Cl(l) 3.10", "Cl6–Cl(l) 3.30", "Cl6–Cl(l) 3.33"], "structure_Å": "O1 0.00 0.00 2.10; C2 0.53 0.98 2.69; H3 0.50 0.99 3.80; O4 1.11 1.96 2.13; H5 1.46 3.41 2.90; Cl6 1.70 4.68 3.19; Ru(s) -0.09 -0.17 0.00; Ru(s) 1.24 2.15 0.01; Cl(l) 0.16 -3.09 2.00; Cl(l) 2.36 7.67 1.97; Cl(l) 4.42 3.15 2.04"}}, "run_times": ["a search for a fragment's layers with the learned potential PET-MAD (77 atoms): 969 s on 16 vCPUs (AMD EPYC).", "anneals by molecular dynamics, and relaxations with a learned potential, and not DFT (70 atoms): 92 s on one shared H100.", "relaxations with a learned potential, and not DFT (70 atoms): 1 s on one shared H100.", "rev-vdW-DF2 relaxation of a slab in our DFT code, 4 runs (70 atoms): 33 to 39 s each on 16 vCPUs (AMD EPYC).", "rev-vdW-DF2 single point on a slab in our DFT code, with a search for lower electronic states, 4 runs (70 to 76 atoms): 27 to 322 s each on 16 vCPUs (AMD EPYC, Intel Xeon).", "a search for a fragment's poses with the learned potential PET-MAD (69 atoms): 489 s on 16 vCPUs (AMD EPYC).", "a search for a step's saddles with the learned potential PET-MAD, 2 runs (70 to 76 atoms): 2,885 to 3,032 s each on 16 vCPUs (AMD EPYC).", "a search for a fragment's poses among spectators with the learned potential PET-MAD (75 atoms): 377 s on 16 vCPUs (AMD EPYC).", "rev-vdW-DF2 search for a saddle and its ends in our DFT code, with the learned potential PET-MAD choosing the steps (76 atoms): 2,008 s on 16 vCPUs (Intel Xeon).", "r²SCAN+rVV10 single point on a slab in our DFT code, with a search for lower electronic states, 2 runs (70 to 76 atoms): 141 to 190 s each on 16 vCPUs (AMD EPYC).", "optB88-vdW single point on a slab in our DFT code, with a search for lower electronic states, 2 runs (70 to 76 atoms): 41 to 76 s each on 16 vCPUs (AMD EPYC, Intel Xeon).", "RPBE single point on a slab in our DFT code, with a search for lower electronic states, 2 runs (70 to 76 atoms): 38 to 55 s each on 16 vCPUs (AMD EPYC).", "rev-vdW-DF2 force constants of an adsorbate by finite differences in our DFT code (76 atoms): 901 s on 16 vCPUs (Intel Xeon)."]}